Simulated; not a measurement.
{"formula": "YSb", "space_group": "Fm-3m", "property": "relaxed structure and ground state", "method": {"name": "PBE0", "program": "dft", "in_general": "The crystal is relaxed with density functional theory in a plane-wave PAW code, using PBE0, a hybrid functional with a quarter of exact exchange, with spin. DFT starts from a learned potential's guess (PET-MAD or PET-OMat) where that lies near the starting structure, and from the starting structure too where the guess goes far. A few collinear magnetic orders are tried wherever a moment survives, and the relaxation keeps the starting symmetry unless such an order lowers it. All this is at 0 K, for perfectly ordered crystals, without zero-point energy, spin–orbit coupling, a Hubbard U or long-range dispersion forces. Here r²SCAN relaxes each crystal first and searches its magnetic orders. PBE0 then relaxes it again on a coarser k-mesh, and its energy is corrected to the usual mesh by the change that r²SCAN shows between the two. In HSE06, where we tested it, that leaves an error of about 2 meV per atom in an insulator, and up to 20 in a metal. Where both functionals give a crystal no moments and a gap of over 0.15 eV, and r²SCAN shows that the coarser mesh displaces its structure, that is corrected in the same way."}, "notes": ["PBE0 began from r²SCAN's result, and ran on a coarser k-mesh. Its energy is corrected to the usual mesh by the change that r²SCAN shows between the two, which in a metal leaves it uncertain by 5 to 20 meV per atom."], "values": {"volume_Å3_per_atom": 29.71, "density_g_per_cm3": 5.89, "formation_energy_eV_per_atom": -1.396, "band_gap_eV": 0.0, "magnetic_order": "none"}, "structure": {"cell": {"a": 6.194}, "sites": [["Y", "4a", 0, 0, 0], ["Sb", "4b", 0.5, 0.5, 0.5]], "relaxed_in": "PBE0", "starting_structure": "a measured one from the Crystallography Open Database", "before_relaxation": {"space_group": "Fm-3m", "cell": {"a": 6.164}, "sites": [["Y", "4a", 0, 0, 0], ["Sb", "4b", 0.5, 0.5, 0.5]]}}, "measured": ["Measured at an unlisted temperature: a = 6.164 Å (Schmidt and McMasters, Journal of the Less-Common Metals 21, 415, 1970; COD 1539216). The relaxed volume is 1.5% larger."], "notes_on_the_results": {"notes": ["Relaxed YSb: space group Fm-3m, 2 atoms in the primitive cell, 29.71 Å³ per atom, 5.89 g/cm³", "Neighbours: Y has 6 Sb at 3.10 Å [octahedron]. Sb has 6 Y at 3.10 Å [octahedron].", "Formation energy: −1.396 eV per atom, from hcp Y (space group P6_3/mmc, ferromagnetic in the lowest state that our search found in PBE0, unlike the real metal) and rhombohedral Sb (space group R-3m).", "Magnetism: no moments. No lower state with moments came from a search in r²SCAN.", "r²SCAN had relaxed the crystal to 29.92 Å³ per atom.", "Band gap (PBE0): none, so it is a metal."]}, "run_times": {"this_calculation": ["r²SCAN single point, 6 runs (2 atoms): from 1 s (1,024 k-points, light settings) to 7 s (6×6×6 k-mesh, spin-polarised) on 4 vCPUs, summing to 18 s.", "r²SCAN relaxation, 2 runs (2 atoms): 8 s (15×15×15 k-mesh, 2 steps) and 17 s (12×12×12 k-mesh, 4 steps) on 4 vCPUs.", "PBE0 relaxation (2 atoms, 9×9×9 k-mesh, 4 steps): 54 s on 16 vCPUs (AMD EPYC).", "Together these used 17 vCPU-minutes."]}}